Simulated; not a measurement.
{"formula": "La2Ni3Al5", "space_group": "Ibam", "property": "Bader charges", "method": {"name": "r²SCAN, with Bader's analysis of the density", "program": "our DFT code", "known_error": "In our tests on over 100 crystals, our DFT code's and VASP's mean charges of an element differed by 0.01 e in the median, and by about 0.3 e at most, in perchlorates, where our DFT code's match a calculation with all the electrons."}, "notes": ["Sites are numbered by element in the order of the structure's list, and are given only where an element's atoms differ by 0.05 e or more.", "A Bader charge is not an oxidation state: in a salt it's usually smaller, and in an alloy it also counts how the atoms share the space.", "Our own script averages the atoms' charges, and gives any maximum of the density on a bond between two like atoms of a non-metal or metalloid to those atoms.", "Electrons between the atoms, as in an electride, count as an atom's unless the density has a maximum there."], "caution": "The crystal's structure or ground state is in some doubt; see the notes after the results.", "values": {"mean_charges_e": {"La": 1.33, "Ni": -1.97, "Al": 0.65}, "charges_of_unlike_sites_e": {"Ni1": -1.73, "Ni2": -2.1, "Al1": 1.13, "Al2": 0.51, "Al3": 0.55}, "mean_basin_volumes_Å3": {"La": 21.8, "Ni": 23.1, "Al": 13.7}}, "structure": {"cell": {"a": 10.368, "b": 12.479, "c": 5.61}, "sites": [["La", "8j", 0.221, 0.3586, 0], ["Ni", "4a", 0, 0, 0.25], ["Ni", "8j", 0.1007, 0.6396, 0], ["Al", "4b", 0.5, 0, 0.25], ["Al", "8g", 0, 0.2158, 0.25], ["Al", "8j", 0.1591, 0.0888, 0]], "relaxed_in": "r²SCAN", "starting_structure": "a calculated one from the Alexandria database"}, "ground_state": {"method": "r²SCAN", "program": "our DFT code", "energy_above_hull_meV_per_atom": 102, "magnetic_order": "ferromagnetic", "kind_of_order_is_decided_in_this_method": false}, "notes_on_the_results": {"notes": ["The remaining notes are on the crystal's structure and ground state.", "The magnetic order is undecided, since the lowest states are too close to rank with confidence. DFT often gives a metal weak moments that the real one lacks, so this one's may not be real."]}, "run_times": {"this_property": ["Our DFT code, r²SCAN single point with Bader charges (20 atoms, 320 k-points, spin-polarised): 2.3 min on 16 vCPUs (Intel Xeon)."]}}